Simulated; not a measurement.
{"series": "Ions by the loss of F from BiFₙ, in the gas", "what_changes": "the number of F ligands, n", "about": "These values are gathered from the members' own records, and the series may have further members that aren't given here. A pair of members is compared in the methods that have both. The methods disagree on it if two put it in opposite orders, each by more than any stated margin, and it's otherwise too close to tell if one is within that margin. Signs are counted likewise. A percentage is null where the mean size is within the margin. Agreement between methods doesn't show that they're right.", "quantities": [{"quantity": "the threshold at 0 K of dissociative attachment, with the electron on what is lost, in eV", "methods_and_checks": ["A threshold is the least energy that an electron has to bring for the parts at rest, with no barrier or resonance calculated, and a negative one means that the step gives out energy. Single points in PySCF, in a triple-zeta basis with diffuse functions (quadruple zeta for CCSD(T)), on ωB97X-D3(BJ) structures, with a shared spin–orbit shift and, unless the value is vertical, zero-point energy. A member may never have been made. Each ion has the lowest form that any start reached. Other isomers weren't searched for, and may lie lower. Thresholds of attachment aren't checked against measurements."], "members": [{"member": "e⁻ + BiF → Bi + F⁻", "ωB97M-V": 0.62, "PBE0-D3(BJ)": 0.64, "r²SCAN-D4": 0.69, "B2GP-PLYP-D3(BJ)": 0.56, "CCSD(T)": 0.51}, {"member": "e⁻ + BiF2 → BiF + F⁻", "ωB97M-V": 0.47, "PBE0-D3(BJ)": 0.49, "r²SCAN-D4": 0.56, "B2GP-PLYP-D3(BJ)": 0.43, "CCSD(T)": 0.44}, {"member": "e⁻ + BiF3 → BiF2 + F⁻", "ωB97M-V": 1.04, "PBE0-D3(BJ)": 1.08, "r²SCAN-D4": 1.17, "B2GP-PLYP-D3(BJ)": 1.03, "CCSD(T)": 1.12}, {"member": "e⁻ + BiF4 → BiF3 + F⁻", "ωB97M-V": -2.39, "PBE0-D3(BJ)": -2.17, "r²SCAN-D4": -2.02, "B2GP-PLYP-D3(BJ)": -2.47, "CCSD(T)": -2.49}, {"member": "e⁻ + BiF5 → BiF4 + F⁻", "note": "ωB97M-V is 0.44 eV from CCSD(T) for this value, so the main value is unsure.", "ωB97M-V": -0.82, "PBE0-D3(BJ)": -0.9, "r²SCAN-D4": -0.76, "B2GP-PLYP-D3(BJ)": -0.75, "CCSD(T)": -0.38}], "agreement": {"margin": 0.05, "all methods": {"on_each_member's_sign": {"agree": 5, "disagree": 0}, "on_each_pair's_order": {"agree": 10, "disagree": 0}}, "PBE0-D3(BJ) against ωB97M-V": {"on_each_member's_sign": {"agree": 5, "disagree": 0}, "on_each_pair's_order": {"agree": 10, "disagree": 0}, "mean_difference": 0.044, "mean_absolute_difference_as_percent_of_the_mean_size": 7.1, "mean_absolute_difference_in_changes_between_members_as_percent_of_their_mean_size": 7.5}, "r²SCAN-D4 against ωB97M-V": {"on_each_member's_sign": {"agree": 5, "disagree": 0}, "on_each_pair's_order": {"agree": 10, "disagree": 0}, "mean_difference": 0.144, "mean_absolute_difference_as_percent_of_the_mean_size": 13.5, "mean_absolute_difference_in_changes_between_members_as_percent_of_their_mean_size": 8.2}, "B2GP-PLYP-D3(BJ) against ωB97M-V": {"on_each_member's_sign": {"agree": 5, "disagree": 0}, "on_each_pair's_order": {"agree": 10, "disagree": 0}, "mean_difference": -0.024, "mean_absolute_difference_as_percent_of_the_mean_size": 4.9, "mean_absolute_difference_in_changes_between_members_as_percent_of_their_mean_size": 4.2}, "CCSD(T) against ωB97M-V": {"on_each_member's_sign": {"agree": 5, "disagree": 0}, "on_each_pair's_order": {"agree": 10, "disagree": 0}, "mean_difference": 0.056, "mean_absolute_difference_as_percent_of_the_mean_size": 14.2, "mean_absolute_difference_in_changes_between_members_as_percent_of_their_mean_size": 15.4}}}, {"quantity": "the threshold at 0 K of dissociative ionisation, in eV", "methods_and_checks": ["A threshold is the least energy that an electron has to bring for the parts at rest, with no barrier or resonance calculated, and a negative one means that the step gives out energy. Single points in PySCF, in a triple-zeta basis with diffuse functions (quadruple zeta for CCSD(T)), on ωB97X-D3(BJ) structures, with a shared spin–orbit shift and, unless the value is vertical, zero-point energy. A member may never have been made. Each ion has the lowest form that any start reached. Other isomers weren't searched for, and may lie lower. The check that follows covers only the members that are marked as within it. On 16 measured thresholds of dissociative ionisation (of halomethanes, three hydrides and three carbonyls), ωB97M-V is off by a mean of 0.25 eV (2.1%), which passes the limit of 3% that was set beforehand, as do its trends."], "members": [{"member": "e⁻ + BiF → Bi⁺ + F + 2 e⁻", "note": "One determinant may give only part of the spin–orbit lowering of the free Bi⁺, so thresholds that produce it may be too high.", "ωB97M-V": 11.18, "PBE0-D3(BJ)": 11.22, "r²SCAN-D4": 11.46, "B2GP-PLYP-D3(BJ)": 11.15, "CCSD(T)": 11.16}, {"member": "e⁻ + BiF2 → BiF⁺ + F + 2 e⁻", "ωB97M-V": 12.15, "PBE0-D3(BJ)": 12.14, "r²SCAN-D4": 12.33, "B2GP-PLYP-D3(BJ)": 12.12, "CCSD(T)": 12.13}, {"member": "e⁻ + BiF3 → BiF2⁺ + F + 2 e⁻", "ωB97M-V": 13.1, "PBE0-D3(BJ)": 13.04, "r²SCAN-D4": 13.19, "B2GP-PLYP-D3(BJ)": 13.06, "CCSD(T)": 13.08}, {"member": "e⁻ + BiF4 → BiF3⁺ + F + 2 e⁻", "ωB97M-V": 13.42, "PBE0-D3(BJ)": 13.36, "r²SCAN-D4": 13.43, "B2GP-PLYP-D3(BJ)": 13.39, "CCSD(T)": 13.33}, {"member": "e⁻ + BiF5 → BiF4⁺ + F + 2 e⁻", "ωB97M-V": 13.83, "PBE0-D3(BJ)": 13.72, "r²SCAN-D4": 13.9, "B2GP-PLYP-D3(BJ)": 13.78, "CCSD(T)": 13.78}], "agreement": {"margin": 0.05, "all methods": {"on_each_member's_sign": {"agree": 5, "disagree": 0}, "on_each_pair's_order": {"agree": 10, "disagree": 0}}, "PBE0-D3(BJ) against ωB97M-V": {"on_each_member's_sign": {"agree": 5, "disagree": 0}, "on_each_pair's_order": {"agree": 10, "disagree": 0}, "mean_difference": -0.04, "mean_absolute_difference_as_percent_of_the_mean_size": 0.4, "mean_absolute_difference_in_changes_between_members_as_percent_of_their_mean_size": 5.3}, "r²SCAN-D4 against ωB97M-V": {"on_each_member's_sign": {"agree": 5, "disagree": 0}, "on_each_pair's_order": {"agree": 10, "disagree": 0}, "mean_difference": 0.126, "mean_absolute_difference_as_percent_of_the_mean_size": 1.0, "mean_absolute_difference_in_changes_between_members_as_percent_of_their_mean_size": 9.9}, "B2GP-PLYP-D3(BJ) against ωB97M-V": {"on_each_member's_sign": {"agree": 5, "disagree": 0}, "on_each_pair's_order": {"agree": 10, "disagree": 0}, "mean_difference": -0.036, "mean_absolute_difference_as_percent_of_the_mean_size": 0.3, "mean_absolute_difference_in_changes_between_members_as_percent_of_their_mean_size": 0.8}, "CCSD(T) against ωB97M-V": {"on_each_member's_sign": {"agree": 5, "disagree": 0}, "on_each_pair's_order": {"agree": 10, "disagree": 0}, "mean_difference": -0.04, "mean_absolute_difference_as_percent_of_the_mean_size": 0.3, "mean_absolute_difference_in_changes_between_members_as_percent_of_their_mean_size": 2.6}}}, {"quantity": "the threshold at 0 K of dissociative attachment, with the electron on what remains, in eV", "methods_and_checks": ["A threshold is the least energy that an electron has to bring for the parts at rest, with no barrier or resonance calculated, and a negative one means that the step gives out energy. Single points in PySCF, in a triple-zeta basis with diffuse functions (quadruple zeta for CCSD(T)), on ωB97X-D3(BJ) structures, with a shared spin–orbit shift and, unless the value is vertical, zero-point energy. A member may never have been made. Each ion has the lowest form that any start reached. Other isomers weren't searched for, and may lie lower. Thresholds of attachment aren't checked against measurements."], "members": [{"member": "e⁻ + BiF → Bi⁻ + F", "ωB97M-V": 2.82, "PBE0-D3(BJ)": 2.75, "r²SCAN-D4": 2.87, "B2GP-PLYP-D3(BJ)": 2.87, "CCSD(T)": 2.82}, {"member": "e⁻ + BiF2 → BiF⁻ + F", "ωB97M-V": 2.34, "PBE0-D3(BJ)": 2.31, "r²SCAN-D4": 2.5, "B2GP-PLYP-D3(BJ)": 2.42, "CCSD(T)": 2.41}, {"member": "e⁻ + BiF3 → BiF2⁻ + F", "note": "The methods disagree on the spin of BiF2⁻: the singlet is lower in ωB97M-V, by up to 0.04 eV. The relaxed BiF2⁻ is taken as the triplet in every method.", "ωB97M-V": 2.61, "PBE0-D3(BJ)": 2.52, "r²SCAN-D4": 2.69, "B2GP-PLYP-D3(BJ)": 2.62, "CCSD(T)": 2.72}, {"member": "e⁻ + BiF4 → BiF3⁻ + F", "ωB97M-V": -0.61, "PBE0-D3(BJ)": -0.53, "r²SCAN-D4": -0.26, "B2GP-PLYP-D3(BJ)": -0.65, "CCSD(T)": -0.55}, {"member": "e⁻ + BiF5 → BiF4⁻ + F", "note": "ωB97M-V is 0.38 eV from CCSD(T) for this value, so the main value is unsure.", "ωB97M-V": -2.85, "PBE0-D3(BJ)": -2.82, "r²SCAN-D4": -2.52, "B2GP-PLYP-D3(BJ)": -2.8, "CCSD(T)": -2.46}], "agreement": {"margin": 0.05, "all methods": {"on_each_member's_sign": {"agree": 5, "disagree": 0}, "on_each_pair's_order": {"agree": 10, "disagree": 0}}, "PBE0-D3(BJ) against ωB97M-V": {"on_each_member's_sign": {"agree": 5, "disagree": 0}, "on_each_pair's_order": {"agree": 10, "disagree": 0}, "mean_difference": -0.016, "mean_absolute_difference_as_percent_of_the_mean_size": 2.7, "mean_absolute_difference_in_changes_between_members_as_percent_of_their_mean_size": 3.0}, "r²SCAN-D4 against ωB97M-V": {"on_each_member's_sign": {"agree": 5, "disagree": 0}, "on_each_pair's_order": {"agree": 10, "disagree": 0}, "mean_difference": 0.194, "mean_absolute_difference_as_percent_of_the_mean_size": 8.6, "mean_absolute_difference_in_changes_between_members_as_percent_of_their_mean_size": 5.8}, "B2GP-PLYP-D3(BJ) against ωB97M-V": {"on_each_member's_sign": {"agree": 5, "disagree": 0}, "on_each_pair's_order": {"agree": 10, "disagree": 0}, "mean_difference": 0.03, "mean_absolute_difference_as_percent_of_the_mean_size": 2.0, "mean_absolute_difference_in_changes_between_members_as_percent_of_their_mean_size": 1.9}, "CCSD(T) against ωB97M-V": {"on_each_member's_sign": {"agree": 5, "disagree": 0}, "on_each_pair's_order": {"agree": 10, "disagree": 0}, "mean_difference": 0.126, "mean_absolute_difference_as_percent_of_the_mean_size": 5.6, "mean_absolute_difference_in_changes_between_members_as_percent_of_their_mean_size": 5.7}}}]}